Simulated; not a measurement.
{"formula": "Ba2CoSi2O7", "space_group": "C2/c", "property": "surface energy and band edges", "of": {"face": "(1 1 0)", "termination": "O, with O at 0.13 Å and Si at 0.93 Å beneath it as cut"}, "method": {"name": "r²SCAN+U (U = 2.3 eV on Co) on a slab, with HSE06 for the band edges that are marked so", "program": "dft", "known_error": "Magnets with a gap are untested, and on ten faces of other crystals ionisation energies were on average 0.8 eV too low in r²SCAN and 0.4 eV off in HSE06, and up to 1.7 and 1.1 too low. No slab in those tests had a U."}, "notes": ["The slab was started in the crystal's magnetic order, and no other was tried at the face.", "The band edges are the crystal's own, and leave out the face's states in the gap.", "The moments are sizes, for each element's outermost atoms, however deep those lie. Each is within a sphere whose radius is about 0.4 of its atom's shortest bond, so a change in that bond at the face changes the value by that alone.", "The cut breaks 10.6 Ba–O (2.70 to 2.87 Å) and 3.5 Co–O (1.98 Å) bonds per nm², for the two new faces together.", "The slab is bare and stoichiometric. A learned potential (PET-OMat) chose its cut and starting positions, from which r²SCAN+U relaxed it, with its middle held. A reconstruction may have been missed.", "The remaining notes are on the crystal's structure and ground state.", "In our tests on oxides, the gap in r²SCAN with a U missed measured ones by 0.5 eV on average, and was about as often too wide as too narrow.", "r²SCAN+U can choose the wrong magnetic order, or give one to a crystal that really has none."], "caution": "Some of these results are doubtful; see the notes after them.", "values": {"surface_energy_J_per_m2": 0.73, "ionisation_energy_eV": 5.29, "electron_affinity_eV": 1.35, "ionisation_energy_hse06_eV": 5.8, "electron_affinity_hse06_eV": 1.06, "gap_at_face_eV": 3.36, "empty_surface_states_below_conduction_bottom_eV": 0.58, "tensile_surface_stress_averaged_over_directions_N_per_m": 0.7, "outer_atoms_move_out_from_slab_middle_A": {"O": -0.41}, "moment_within_spheres_of_topmost_atoms_μB": {"Co": 2.5}, "their_moment_within_spheres_in_the_crystal_μB": {"Co": 2.52}}, "structure": {"cell": {"a": 8.469, "b": 10.742, "c": 8.485, "beta": 111.44}, "sites": [["Ba", "8f", 0.2265, 0.0419, 0.4737], ["Co", "4e", 0, 0.7423, 0.25], ["Si", "8f", 0.1135, 0.2823, 0.1378], ["O", "4e", 0, 0.3332, 0.25], ["O", "8f", 0.0272, 0.353, 0.9565], ["O", "8f", 0.1099, 0.1329, 0.1321], ["O", "8f", 0.2001, 0.1563, 0.7637]], "relaxed_in": "r²SCAN+U (U = 2.3 eV on Co)", "starting_structure": "a measured one from the Crystallography Open Database", "slab": {"atoms": 72, "thickness_A": 19.1, "surface_cell": {"a": 6.84, "b": 8.48, "gamma": 103.1}}}, "ground_state": {"method": "r²SCAN+U", "program": "dft", "energy_above_hull_meV_per_atom": 0, "magnetic_order": "antiferromagnetic"}, "notes_on_the_results": {"notes": ["In HSE06 the crystal and the slab may have their open shells in different states, so its band edges are less sure.", "In the slab's middle, the orbitals that have a U started from the crystal's own filling. Near its faces they went on from a thinner slab's, which had started from that too. The free atoms were slightly shaken. Some or all of the outer Co ions ended in another filling than the crystal's. The outer ions' other fillings weren't searched, and one may lie lower."]}, "run_times": {"this_property": ["The learned potential PET-OMat, first guess at the structure, which DFT may not use (24 atoms): 8 s on 4 vCPUs (Intel Xeon).", "The learned potential PET-OMat, screening and relaxations of candidate slabs, 4 runs: from 2.6 min (at most 96 atoms, 1 face) to 12 min (at most 96 atoms, 12 faces) on 16 vCPUs, summing to 21 min.", "r²SCAN+U relaxation in a fixed cell, 11 runs (spin-polarised): from 37 s (24 atoms, 36 k-points, 5 steps) to 22 min (144 atoms, 4 k-points, cell with vacuum, 31 steps) on 16 vCPUs (AMD EPYC), summing to 39 min.", "r²SCAN+U single point, 13 runs (spin-polarised): from 19 s (24 atoms, 36 k-points) to 3.3 min (144 atoms, 6 k-points, cell with vacuum) on 16 vCPUs (AMD EPYC), summing to 13 min.", "r²SCAN+U single point with band energies, 3 runs (spin-polarised, cell with vacuum): from 2.9 min (72 atoms, 9 k-points, bands at 20 k-points) to 11 min (144 atoms, 6 k-points, bands at 17 k-points) on 16 vCPUs (AMD EPYC), summing to 17 min.", "r²SCAN+U single point with band energies, 2 runs (24 atoms, bands at 1 k-point, spin-polarised): 35 s (18 k-points) and 42 s (3×3×3 k-mesh) on 4 vCPUs (AMD EPYC).", "HSE06 single point with band energies (24 atoms, 18 k-points, bands at 2 k-points, spin-polarised): 69 s on 16 vCPUs (AMD EPYC).", "HSE06 single point, 2 runs (48 atoms, 4 k-points, spin-polarised, cell with vacuum): 34 to 63 min each on 16 vCPUs (AMD EPYC).", "Together these used 50 vCPU-hours.", "These runs were for 4 cuts of its faces together."]}}